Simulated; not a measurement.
{"film": "amorphous InGaZnO₄", "defect": "an oxygen vacancy", "method": "Plane-wave PAW DFT in VASP 6.6.1, with the potentials In_d, Ga_d_GW, Zn, O and H, at 450 eV, in a periodic amorphous cell of about 72 metal atoms, made self-consistent at the one k-point (¼, ¼, ¼). Each run begins with a rough one in PBEsol, which in a charged cell gives a BRMIX warning, as it starts from neutral atoms. Every run is a single point at a structure that r²SCAN relaxed in our DFT code, in a cell that a learned potential had quenched. A defect's structure is a minimum from a search about one site. It needn't be the lowest there, nor its charge the stable one. The cell has one defect for about 100 O, and a uniform background cancels any charge. Its O are matched to the perfect film's by the least movement, which also names any vacant site, and a distance from the defect is from the nearest of that site and its H. The O K edge is the absorption of X-rays by one O's 1s electron, in the dipole approximation, as the mean of three polarisations. The cell is made self-consistent, without spin, with a whole 1s electron or half of one taken from that O and from the cell, in the meta-GGA r²SCAN or LAK. With that density held, the empty levels are found at four special k-points. A line's energy is its level, plus the cost in total energy of the whole hole in the same functional, plus one constant for each method, which puts crystalline ZnO's highest peak at 537.6 eV, the median of seven published spectra, which span 1.1 eV. Lines are Gaussians, 1 eV wide at half height, and there are no vibrations or excitations of a second electron. Everything is for 528 to 548 eV. The edge is where the cross-section first reaches 0.25 Mb, the mean energy is weighted by it, and a peak is a maximum that stands out by 3% of the highest. An initial-state shift is the depth of r²SCAN's 1s level with no hole, less the mean in the perfect cell. For that, the levels of the half of the atoms that lie furthest from the defect are aligned with the perfect cell's. The O is the hydroxyl's, or at a vacancy the one within 4 Å whose level the vacancy changes most, up or down. It's compared with the O at the same site of the perfect film. A film's spectrum would be the mean over all its O. The initial-state shifts aren't corrected for the charged defect's periodic images or background. In, Ga and Zn count as bonded to O within 2.65, 2.35 and 2.5 Å, and to H within 2.45, 2.2 and 2.25, and H to O within 1.3.", "film's_making": "The film is modelled by 8 cubic, periodic and stoichiometric cells of 168 atoms, with no surface and no hydrogen of their own. A learned potential cooled each from a melt, at 10 K/ps from 1,900 to 700 K, at no pressure. r²SCAN relaxed the cells to zero pressure, though a cube keeps a shear stress of about 1 GPa, and aged them: it put a vacancy (neutral, and +2) or a proton at each O, or a hydride beside each metal atom, relaxed, undid that and relaxed again, and kept any form that was over 0.04 eV lower with no O–O or metal–metal bond. A wider search can still find lower ones. A sputtered or ALD film isn't made so, and its structure may differ.", "known_errors": "At three sites in r²SCAN with a whole hole, a 3×3×3 mesh in place of the four k-points changed the cross-section by 1% on average, and moved the edge and peaks by at most 0.1 eV, though a faint peak can come or go. No larger cell was tried, and no second code has repeated a spectrum.", "lab_check": "Six measured peaks of crystalline β-Ga₂O₃, In₂O₃ and Mg(OH)₂ were compared with our nearest ones. On the scale that we had fixed beforehand, from the highest peaks of ZnO and MgO, r²SCAN's with a whole hole were 1.0 eV off on average, or 30% of the peaks' spacing, which misses our bar of 15%. That matched different peaks of MgO, so after seeing the spectra we set the scale here on ZnO alone. On it the miss is 0.5 eV (15%) with a whole hole in either functional, which is no fresh test. Half a hole does as well on the oxides, but gives no separate first peak in the hydroxide. The heights weren't checked, and we found no measured spectrum of a film like these or of a defect.", "series": "O K edges: oxygen vacancies in amorphous InGaZnO₄", "cell": {"name": "cell 8, site 160", "atoms_with_no_defect": "In24 Ga24 Zn24 O96", "side_Å": 12.92, "film's_density_g/cm³": 5.84}, "charge": "+2", "metals_about_the_vacant_site_in_the_perfect_film": "Ga2Zn", "atoms_within_4_Å_of_the_defect_or_described_below,_by_their_numbers_in_this_cell,_xyz_in_Å": "the vacant site: 0.00 0.00 0.00; Ga 36: 0.11 0.55 -1.52; Zn 60: -1.01 0.18 1.65; O 86: -1.35 -0.52 -1.38; O 127: 1.88 -0.08 -1.51; O 130: 0.63 1.48 1.81; O 135: 0.19 2.29 -0.94; Zn 68: -0.83 -2.27 -0.59; O 89: -1.61 -1.70 1.11; O 144: 1.03 -2.47 -0.13; Ga 45: 2.44 -1.26 -0.19; Zn 58: 1.42 2.73 0.54; O 141: 2.79 -0.41 1.37; O 131: -2.89 0.65 1.23; O 120: 0.10 0.89 -3.32; Zn 67: -3.43 -1.06 0.43; O 77: -0.57 0.30 3.56; In 9: 1.83 0.47 3.26; Ga 46: -2.89 -0.11 -2.46; Zn 48: -3.38 1.97 -0.02", "about_this_form": ["The film doesn't go back once this defect is undone, so its changes include a lasting rearrangement."], "O": "atom 127", "is": "the most changed O within 4 Å", "neighbours_(and_how_many_O_each_metal_has)": "Ga at 1.86 Å (4 O), Ga at 1.88 Å (4 O), In at 2.20 Å (5 O)", "from_the_defect_Å": 2.41, "in_the_perfect_film": "Ga at 1.79 Å (4 O), In at 2.02 Å (5 O)", "moved_from_there_Å": 0.81, "initial-state_shift_in_r²SCAN_eV": 0.41, "of_which_the_change_from_the_perfect_film_eV": 1.45, "absorption_in_the_perfect_film": {"cross-section_in_Mb_at_every_0.5_eV_from_528_eV": {"r²SCAN, whole hole": "0.00 0.00 0.00 0.01 0.04 0.11 0.23 0.36 0.54 0.74 0.84 0.82 0.73 0.73 0.87 0.99 0.98 0.82 0.63 0.54 0.50 0.43 0.39 0.37 0.35 0.33 0.33 0.32 0.32 0.35 0.36 0.36 0.37 0.40 0.45 0.48 0.47 0.40 0.35 0.36 0.38", "r²SCAN, half a hole": "0.00 0.00 0.01 0.02 0.06 0.14 0.23 0.34 0.50 0.60 0.71 0.77 0.73 0.80 0.96 1.16 1.28 1.14 0.91 0.79 0.67 0.58 0.52 0.48 0.45 0.44 0.42 0.39 0.41 0.41 0.40 0.40 0.42 0.46 0.51 0.54 0.49 0.42 0.41 0.41 0.40", "LAK, whole hole": "0.00 0.00 0.00 0.01 0.05 0.13 0.24 0.37 0.56 0.74 0.80 0.81 0.74 0.74 0.89 0.99 0.94 0.79 0.60 0.52 0.49 0.43 0.38 0.35 0.33 0.31 0.31 0.31 0.32 0.34 0.36 0.36 0.37 0.39 0.44 0.46 0.44 0.38 0.34 0.35 0.37"}, "peaks_in_eV_(and_Mb)": {"r²SCAN, whole hole": "533.2 (0.85), 535.7 (1.00), 545.6 (0.48)", "r²SCAN, half a hole": "536.0 (1.28), 545.4 (0.54)", "LAK, whole hole": "533.3 (0.82), 535.5 (0.99), 545.5 (0.46)"}, "edge_eV": {"r²SCAN, whole hole": 531.08, "r²SCAN, half a hole": 531.12, "LAK, whole hole": 531.03}, "mean_energy_eV": {"r²SCAN, whole hole": 538.21, "r²SCAN, half a hole": 538.4, "LAK, whole hole": 538.15}}, "absorption_with_the_defect": {"cross-section_in_Mb_at_every_0.5_eV_from_528_eV": {"r²SCAN, whole hole": "0.00 0.00 0.00 0.00 0.00 0.00 0.02 0.08 0.21 0.45 0.75 0.94 0.99 0.95 0.84 0.76 0.83 0.99 0.99 0.85 0.75 0.63 0.51 0.47 0.47 0.47 0.45 0.41 0.41 0.43 0.41 0.36 0.33 0.30 0.29 0.32 0.36 0.39 0.41 0.40 0.38", "r²SCAN, half a hole": "0.00 0.00 0.00 0.00 0.00 0.01 0.03 0.10 0.23 0.38 0.55 0.74 0.90 0.99 0.91 0.87 1.01 1.14 1.11 1.06 0.99 0.81 0.68 0.64 0.65 0.65 0.59 0.54 0.56 0.57 0.50 0.44 0.39 0.37 0.37 0.39 0.41 0.44 0.43 0.42 0.42", "LAK, whole hole": "0.00 0.00 0.00 0.00 0.00 0.00 0.02 0.08 0.23 0.51 0.80 0.93 0.97 0.94 0.82 0.74 0.83 0.96 0.93 0.78 0.70 0.60 0.49 0.46 0.46 0.45 0.43 0.40 0.40 0.43 0.41 0.35 0.32 0.30 0.30 0.33 0.36 0.38 0.40 0.38 0.37"}, "peaks_in_eV_(and_Mb)": {"r²SCAN, whole hole": "534.0 (0.99), 536.7 (1.02), 542.6 (0.43), 547.0 (0.41)", "r²SCAN, half a hole": "534.5 (0.99), 536.6 (1.15), 542.3 (0.58)", "LAK, whole hole": "534.1 (0.97), 536.7 (0.98), 542.5 (0.43), 547.0 (0.40)"}, "edge_eV": {"r²SCAN, whole hole": 532.1, "r²SCAN, half a hole": 532.07, "LAK, whole hole": 532.05}, "mean_energy_eV": {"r²SCAN, whole hole": 538.52, "r²SCAN, half a hole": 538.85, "LAK, whole hole": 538.47}}, "change_from_the_perfect_film_eV": {"edge": {"r²SCAN, whole hole": 1.02, "r²SCAN, half a hole": 0.95, "LAK, whole hole": 1.01}, "mean energy": {"r²SCAN, whole hole": 0.31, "r²SCAN, half a hole": 0.45, "LAK, whole hole": 0.33}}, "run_times": ["r²SCAN ground state, with core levels and field gradients, in VASP, 2 runs (167 to 168 atoms): 453 to 492 s each on 16 vCPUs (AMD EPYC, Intel Xeon).", "r²SCAN single point with a core hole, and its absorption at that density, in VASP, 2 runs (167 to 168 atoms): 1,932 to 3,021 s each on 16 vCPUs (AMD EPYC, Intel Xeon).", "r²SCAN single point with half a core hole, and its absorption at that density, in VASP, 2 runs (167 to 168 atoms): 1,666 to 1,686 s each on 16 vCPUs (Intel Xeon).", "LAK single point with a core hole, and its absorption at that density, in VASP, 2 runs (167 to 168 atoms): 1,992 to 2,394 s each on 16 vCPUs (AMD EPYC, Intel Xeon).", "LAK ground state, with core levels and field gradients, in VASP, 2 runs (167 to 168 atoms): 880 to 1,145 s each on 16 vCPUs (AMD EPYC, Intel Xeon)."]}